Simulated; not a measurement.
{"formula": "Mn2TiSe6", "space_group": "C2/m", "property": "magnetic ground state among collinear orders", "method": {"name": "r²SCAN+rVV10", "program": "dft", "known_error": "On metals of V to Ni other than oxides and halides in our tests, it told rightly whether a magnet has a net moment or is an antiferromagnet in 82 of 96, made strong magnets' net moments 14% too large on average, and gave moments to 13 of 22 that have no magnetic order. Its competing phases and elements may have used one too. Put on one zero, their energies agreed within 0.13 meV per atom in nine of ten, but about one magnetic run in fifty ended in another state."}, "notes": ["The moments are spins alone, and a site's is that within a sphere whose radius is about 0.4 of its atom's shortest bond.", "A label such as Se1 counts that element's sites, in the structure's order.", "r²SCAN+rVV10 can give a metal moments that are too large, or that the real one lacks, and can choose the wrong order."], "caution": "Some of these results are doubtful; see the notes after them.", "structure": {"cell": {"a": 15.709, "b": 3.538, "c": 7.42, "beta": 107.02}, "sites": [["Mn", "4i", 0.3351, 0, 0.6704], ["Ti", "2a", 0, 0, 0], ["Se", "4i", 0.1697, 0, 0.0986], ["Se", "4i", 0.1705, 0, 0.5658], ["Se", "4i", 0.5001, 0, 0.7528]], "relaxed_in": "r²SCAN+rVV10", "starting_structure": "a calculated one from the Alexandria database"}, "values": {"magnetic_order": "antiferromagnetic", "kind_of_order_is_decided_in_this_method": true, "net_moment_μB_per_formula_unit": 0.0, "site_moments_μB": {"Mn": [3.16, -3.16], "Se1": [0.07, -0.07], "Se2": [0.18, -0.18]}, "list_of_orders": [{"order": "the ground state's order (spins opposed in none of the Mn–Mn pairs at 3.54 Å, none at 3.56 Å, all at 6.02 Å and all at 6.40 Å)", "energy_meV_per_magnetic_atom": -7.8}, {"order": "spins opposed in none of the Mn–Mn pairs at 3.54 Å, none at 3.56 Å, all at 6.02 Å and none at 6.40 Å", "energy_meV_per_magnetic_atom": -6.2}, {"order": "parallel spins", "energy_meV_per_magnetic_atom": 0}, {"order": "spins opposed in none of the Mn–Mn pairs at 3.54 Å, none at 3.56 Å, none at 6.02 Å and all at 6.40 Å", "energy_meV_per_magnetic_atom": 1.5}, {"order": "spins opposed in all of the Mn–Mn pairs at 3.54 Å, half at 3.56 Å, none at 6.02 Å and none at 6.40 Å", "energy_meV_per_magnetic_atom": 28}]}, "ground_state": {"method": "r²SCAN+rVV10", "program": "dft", "energy_above_hull_meV_per_atom": 17}, "notes_on_the_results": {"notes": ["By their coarse meshes of k-points, the list's energies can be several meV off.", "Spins are parallel out to 3.57 Å, and opposed in all of the Mn–Mn pairs at 6.00 Å and in none at 6.14 Å. The spins form (100) layers 2.6 to 5.0 Å apart, two up and two down.", "This is the lowest state found from 18 collinear starts. The list's distances and energies, per Mn, are from rougher runs with fewer k-points, on the structure relaxed from parallel spins. With the two compared states relaxed and with the full k-points, this state lies 8.5 meV per Mn below parallel spins. The list leaves out further states, from +8.3 up.", "The ground state's bands, in r²SCAN+rVV10, touch or overlap only slightly, and that functional can close a real gap."]}}